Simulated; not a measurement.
{"material": "amorphous SiO₂/largely crystalline HfO₂ with an oxide layer of 75% Yb and 25% Sr", "family": "dipole layers between amorphous silica and largely crystalline hafnia", "design": {"dopant": "Yb", "codopant": "Sr", "share": 25}, "added_cations_1e14_per_cm2": {"Sr": 1.81, "Yb": 5.44}, "method": "Learned potentials made this structure. NEP89 quenched the two films, and PET-MAD relaxed them, and then, with every mass set to 25 u, melted the middle of the stack at 5000 K, held it at 3200 K for 4.5 ps, cooled it to 1400 K in 9 ps and then to 100 K, and relaxed it. r²SCAN in VASP at 420 eV (PAW, Γ point, dipole correction) then relaxed it for up to 12 steps, towards 0.12 eV/Å. Atoms tagged 0 stayed where the potentials put them, and those tagged 2 moved as one body. A threshold shift is the vacuum step of a blank, which is the same stack with a layer of HfO₂, less this stack's. The learned potential is poor for open 4f shells, so it melted Lu in place of Yb, and only the DFT relaxation tells the two apart. There Yb is trivalent, with its 4f electrons held in the core, so their levels are left out of the gap. Our DFT code has no PAW file of Eu, Gd or Yb with 4f in the core, so VASP calculated these cells. The undoped ones are our DFT code's.", "check_against_measurements": "This method missed its check: for six elements, differences between mean shifts were 0.32 V off, where 0.25 was allowed and predicting no change gives 0.44. That supports a large change's direction, and not its size. The other quantities are unchecked. Measured with Sr alone, in other stacks: the most negative of five caps of unknown dose (Kirsch et al., Applied Physics Letters, 2008), whose shifts were 0.25 to 0.6 V in size (Sivasubramani et al., VLSI Symposium 2007). No measured shift was compared for Yb.", "limits": "There is no silicon channel, gate metal or fixed charge, and the layer was put at the interface by hand. The potentials have no explicit long-range electrostatics. PET-MAD's energies favour large dipoles more than r²SCAN's do, so it probably exaggerates differences between layers. The slab's free faces can set its gap. The melt's height is fixed by an assumed volume for each oxide, which the added thickness mostly repeats.", "note": "This is one small glass. Its step scatters from glass to glass by 0.6 to 1.2 V, depending on the layer, so only the mean of many is a prediction. A state's shares are of its weight inside VASP's PAW spheres, and another division would give other shares.", "zero_of_the_shifts": "The blank only adds HfO₂ to HfO₂, which should shift nothing, yet its vacuum step lies 0.26 ± 0.05 V from that of the stack with no layer, for an unknown cause. So the zero of these shifts is unsure by about that much, and those from the blank were mostly more negative than the measured ones.", "threshold_shift_of_all_cells_V": {"mean": -0.468, "standard_error": 0.078, "cells": 127, "mean_from_the_stack_with_no_layer": -0.205}, "r2SCAN": {"vacuum_step_hafnia_less_silica_eV": -1.098, "slab_gap_eV": 3.959, "highest_filled_state_shares": {"O": 0.95, "Si": 0.0, "Hf": 0.05, "Sr": 0.0, "Yb": 0.0}, "lowest_empty_state_shares": {"O": 0.18, "Si": 0.0, "Hf": 0.76, "Sr": 0.02, "Yb": 0.04}, "threshold_shift_V": -0.52, "largest_force_left_eV_per_angstrom": 0.16, "dopants": {"Sr": {"effective_coordination_number": 5.86, "oxygen_bond_angstrom": 2.614, "share_of_its_oxygens_on_Si": 0.46, "share_of_its_oxygens_on_Hf": 0.54}, "Yb": {"effective_coordination_number": 5.35, "oxygen_bond_angstrom": 2.194, "share_of_its_oxygens_on_Si": 0.77, "share_of_its_oxygens_on_Hf": 0.32}}, "Si_O_Si_bridges": 39, "oxygens_on_one_Si": 18, "O_O_bonds": 0}, "structure_from_the_learned_potentials": {"cell_angstrom": [10.5, 10.5, 29.0], "elements": "O O O O Si O Si O O O O O Si O O Si Si Si O Si Si O O O Si O Si O O Si O O O Si O O O O O Si Si O O Si O O O O O Si Si O O O O O O Si Si O Si O O O Si Si O O Si O O Si O O Hf Hf O O O O O O O O O Hf Hf O Hf O Hf Hf Hf Hf O O Hf O Hf O O O O O O O O Hf Hf O Hf Hf Hf O O O Hf O O O O O O Hf O Hf O O O O O O Hf Hf O O O Hf O O O O Hf Hf Sr O O Yb Yb Yb O Yb Yb O O O O Yb Sr O O O O", "tags": "1011000011011110101110010000111011011111000100010111010000001110010100101121121211222112121112222122121112122222112222212112111112122121111222121111111111111111111", "positions_angstrom": [[4.358, 7.857, 10.225], [8.443, 6.073, 7.761], [6.097, 4.827, 12.417], [5.093, 9.933, 11.73], [9.724, 2.888, 8.242], [2.887, 0.908, 7.947], [4.263, 3.494, 6.915], [10.034, 6.24, 5.751], [2.835, 2.18, 13.631], [3.427, 5.327, 12.818], [4.219, 4.968, 6.248], [9.969, 6.634, 10.245], [3.563, 1.79, 9.172], [5.262, 5.393, 9.933], [8.838, 2.849, 12.129], [7.697, 0.242, 5.772], [5.572, 4.54, 16.188], [8.454, 5.959, 6.128], [6.791, 3.23, 10.418], [1.768, 1.864, 14.862], [2.158, 5.439, 11.837], [3.634, 6.554, 8.109], [2.22, 6.694, 5.945], [10.248, 0.589, 11.633], [1.938, 1.7, 6.86], [7.77, 4.581, 5.538], [6.352, 8.117, 6.032], [4.83, 7.526, 5.887], [7.834, 5.469, 10.269], [5.612, 0.941, 11.222], [7.269, 0.946, 11.288], [3.028, 2.708, 6.159], [8.921, 8.87, 8.958], [9.068, 5.658, 9.239], [8.655, 2.882, 7.055], [9.068, 2.072, 9.519], [6.277, 7.642, 11.957], [4.677, 5.332, 15.127], [2.55, 2.006, 10.361], [8.084, 2.3, 10.805], [7.491, 9.409, 8.415], [9.236, 10.458, 5.328], [0.541, 7.594, 7.846], [0.615, 9.736, 11.52], [6.641, 9.567, 5.3], [3.904, 3.24, 8.507], [10.012, 4.357, 8.877], [6.589, 9.396, 9.783], [6.643, 8.289, 7.614], [4.002, 6.37, 9.651], [6.47, 4.788, 10.826], [10.076, 8.621, 12.165], [7.672, 0.173, 7.406], [0.897, 9.201, 10.005], [0.144, 10.117, 7.613], [0.609, 8.67, 5.445], [5.844, 3.1, 6.744], [0.024, 8.908, 8.694], [0.727, 7.261, 6.245], [7.322, 1.73, 5.22], [10.179, 7.026, 11.832], [5.036, 1.799, 12.445], [2.687, 5.715, 10.337], [1.306, 0.767, 5.688], [0.179, 10.134, 5.983], [5.657, 8.612, 10.868], [0.671, 2.4, 7.661], [9.246, 6.232, 12.913], [3.73, 6.478, 6.512], [7.495, 7.1, 5.486], [4.955, 1.158, 9.758], [7.357, 3.101, 6.126], [4.718, 5.344, 20.124], [10.012, 3.628, 17.931], [7.381, 7.148, 23.352], [0.567, 3.605, 19.556], [10.281, 5.415, 20.105], [8.529, 1.898, 23.78], [5.506, 0.166, 15.025], [8.855, 3.65, 21.967], [4.824, 1.967, 20.032], [2.437, 10.038, 19.274], [3.278, 5.395, 23.777], [0.881, 3.646, 21.774], [0.842, 8.898, 23.733], [0.642, 0.302, 19.621], [6.338, 1.344, 16.497], [8.53, 8.896, 23.78], [6.076, 3.682, 19.587], [6.129, 3.65, 21.767], [5.465, 8.851, 16.011], [3.118, 2.792, 17.746], [0.41, 7.205, 19.497], [7.381, 3.648, 23.353], [3.284, 8.902, 23.776], [6.088, 8.9, 23.721], [4.72, 8.9, 22.247], [1.818, 1.995, 18.967], [9.972, 8.899, 22.258], [3.284, 1.899, 23.776], [4.747, 4.283, 17.652], [3.6, 3.648, 21.959], [6.493, 7.435, 14.96], [2.257, 7.288, 18.812], [10.279, 8.981, 20.14], [3.605, 7.149, 21.967], [7.031, 2.751, 18.026], [4.72, 1.9, 22.246], [7.384, 0.147, 23.353], [0.84, 1.9, 23.735], [9.972, 1.9, 22.259], [2.134, 3.647, 23.357], [4.318, 10.417, 19.179], [9.034, 8.677, 15.493], [8.853, 7.152, 21.962], [6.084, 5.399, 23.724], [2.134, 7.148, 23.358], [6.131, 7.147, 21.765], [0.883, 7.151, 21.773], [5.296, 6.981, 17.902], [3.604, 0.151, 21.96], [2.312, 4.478, 18.653], [4.542, 1.393, 17.559], [2.138, 0.148, 23.358], [10.337, 10.422, 17.814], [6.455, 7.154, 19.607], [1.227, 6.711, 12.238], [10.292, 7.576, 17.663], [10.063, 1.935, 20.175], [0.836, 5.403, 23.725], [7.912, 8.144, 18.896], [8.526, 5.401, 23.776], [4.718, 5.398, 22.249], [3.702, 6.003, 18.602], [6.088, 1.901, 23.72], [5.058, 8.8, 20.085], [5.549, 3.046, 15.471], [8.542, 3.615, 16.71], [4.202, 9.36, 17.437], [8.857, 0.148, 21.967], [0.882, 0.148, 21.778], [6.132, 0.148, 21.767], [8.916, 9.088, 17.443], [9.968, 5.402, 22.252], [1.868, 9.07, 16.848], [6.996, 9.995, 17.058], [2.139, 2.872, 16.07], [3.742, 10.468, 13.59], [9.907, 4.14, 13.341], [4.6, 3.594, 13.51], [1.156, 4.159, 12.057], [5.039, 6.811, 13.485], [8.444, 6.744, 14.929], [9.373, 4.77, 15.259], [1.99, 10.148, 12.279], [7.079, 5.071, 16.407], [4.052, 8.493, 14.533], [1.348, 1.968, 11.941], [8.851, 0.504, 13.683], [8.141, 1.935, 15.687], [0.335, 2.185, 14.134], [7.216, 5.27, 19.567], [2.095, 0.322, 15.187]]}, "structure_after_r2SCAN": {"cell_angstrom": [10.5, 10.5, 29.0], "elements": "O O O O Si O Si O O O O O Si O O Si Si Si O Si Si O O O Si O Si O O Si O O O Si O O O O O Si Si O O Si O O O O O Si Si O O O O O O Si Si O Si O O O Si Si O O Si O O Si O O Hf Hf O O O O O O O O O Hf Hf O Hf O Hf Hf Hf Hf O O Hf O Hf O O O O O O O O Hf Hf O Hf Hf Hf O O O Hf O O O O O O Hf O Hf O O O O O O Hf Hf O O O Hf O O O O Hf Hf Sr O O Yb Yb Yb O Yb Yb O O O O Yb Sr O O O O", "tags": "1011000011011110101110010000111011011111000100010111010000001110010100101121121211222112121112222122121112122222112222212112111112122121111222121111111111111111111", "positions_angstrom": [[4.35, 7.792, 10.274], [8.443, 6.073, 7.761], [6.093, 4.817, 12.333], [5.071, 9.914, 11.656], [9.724, 2.888, 8.242], [2.887, 0.908, 7.947], [4.263, 3.494, 6.915], [10.034, 6.24, 5.751], [2.858, 2.199, 13.502], [3.415, 5.304, 12.725], [4.219, 4.968, 6.248], [9.964, 6.645, 10.228], [3.582, 1.781, 9.159], [5.262, 5.356, 9.867], [8.851, 2.826, 12.05], [7.697, 0.242, 5.772], [5.629, 4.527, 15.982], [8.454, 5.959, 6.128], [6.807, 3.204, 10.333], [1.834, 1.91, 14.781], [2.129, 5.42, 11.773], [3.634, 6.554, 8.109], [2.22, 6.694, 5.945], [10.251, 0.559, 11.564], [1.938, 1.7, 6.86], [7.77, 4.581, 5.538], [6.352, 8.117, 6.032], [4.83, 7.526, 5.887], [7.838, 5.459, 10.241], [5.627, 0.904, 11.143], [7.282, 0.905, 11.212], [3.028, 2.708, 6.159], [8.92, 8.871, 8.962], [9.076, 5.663, 9.229], [8.655, 2.882, 7.055], [9.087, 2.032, 9.483], [6.368, 7.662, 11.896], [4.674, 5.323, 14.982], [2.604, 1.982, 10.378], [8.087, 2.266, 10.75], [7.491, 9.409, 8.415], [9.236, 10.458, 5.328], [0.541, 7.594, 7.846], [0.635, 9.717, 11.492], [6.641, 9.567, 5.3], [3.904, 3.24, 8.507], [10.012, 4.357, 8.877], [6.563, 9.403, 9.75], [6.643, 8.289, 7.614], [3.99, 6.329, 9.638], [6.477, 4.755, 10.754], [10.094, 8.614, 12.159], [7.672, 0.173, 7.406], [0.92, 9.162, 9.989], [0.144, 10.117, 7.613], [0.609, 8.67, 5.445], [5.844, 3.1, 6.744], [0.024, 8.908, 8.694], [0.727, 7.261, 6.245], [7.322, 1.73, 5.22], [10.171, 7.02, 11.817], [5.067, 1.779, 12.356], [2.657, 5.67, 10.271], [1.306, 0.767, 5.688], [0.179, 10.134, 5.983], [5.664, 8.592, 10.833], [0.671, 2.4, 7.661], [9.251, 6.22, 12.891], [3.73, 6.478, 6.512], [7.495, 7.1, 5.486], [4.987, 1.136, 9.675], [7.357, 3.101, 6.126], [4.71, 5.506, 19.77], [10.1, 3.588, 17.616], [7.328, 7.213, 22.973], [0.605, 3.64, 19.244], [10.256, 5.45, 19.744], [8.476, 1.964, 23.401], [5.603, 0.104, 14.807], [8.802, 3.715, 21.588], [4.659, 2.132, 19.626], [2.368, 9.997, 18.928], [3.226, 5.46, 23.398], [0.828, 3.711, 21.395], [0.789, 8.963, 23.353], [0.62, 0.352, 19.272], [6.364, 1.308, 16.242], [8.478, 8.962, 23.401], [6.092, 3.75, 19.254], [6.077, 3.716, 21.388], [5.492, 8.786, 15.844], [3.258, 2.759, 17.694], [0.344, 7.235, 19.14], [7.329, 3.714, 22.974], [3.232, 8.967, 23.397], [6.036, 8.965, 23.342], [4.668, 8.966, 21.868], [1.837, 1.994, 18.78], [9.92, 8.964, 21.879], [3.231, 1.964, 23.397], [4.831, 4.281, 17.452], [3.548, 3.714, 21.58], [6.526, 7.386, 14.806], [2.181, 7.246, 18.43], [10.215, 9.025, 19.756], [3.552, 7.214, 21.588], [7.062, 2.735, 17.788], [4.668, 1.966, 21.867], [7.331, 0.212, 22.974], [0.787, 1.965, 23.356], [9.919, 1.965, 21.88], [2.081, 3.712, 22.978], [4.245, 10.382, 18.821], [8.961, 8.789, 15.262], [8.801, 7.217, 21.582], [6.031, 5.465, 23.345], [2.081, 7.214, 22.978], [6.078, 7.212, 21.386], [0.83, 7.217, 21.394], [5.288, 7.037, 17.526], [3.551, 0.216, 21.581], [2.383, 4.477, 18.444], [4.59, 1.327, 17.26], [2.086, 0.213, 22.979], [10.327, 10.483, 17.471], [6.402, 7.173, 19.272], [1.227, 6.704, 12.198], [10.193, 7.562, 17.295], [10.034, 1.987, 19.824], [0.784, 5.468, 23.346], [7.896, 8.105, 18.592], [8.474, 5.466, 23.397], [4.665, 5.463, 21.87], [3.678, 6.035, 18.22], [6.035, 1.967, 23.341], [5.021, 8.819, 19.736], [5.623, 3.043, 15.258], [8.564, 3.552, 16.505], [4.124, 9.337, 17.143], [8.804, 0.214, 21.588], [0.83, 0.213, 21.398], [6.079, 0.213, 21.388], [8.89, 9.158, 17.21], [9.915, 5.467, 21.873], [1.819, 9.007, 16.497], [6.96, 9.988, 16.915], [2.305, 2.868, 15.991], [3.776, 10.477, 13.487], [9.89, 4.103, 13.278], [4.586, 3.571, 13.379], [1.115, 4.155, 11.969], [5.073, 6.774, 13.354], [8.484, 6.726, 14.926], [9.429, 4.78, 15.166], [2.002, 10.134, 12.24], [7.134, 5.056, 16.19], [4.085, 8.464, 14.375], [1.311, 1.968, 11.884], [8.783, 0.319, 13.574], [8.173, 1.9, 15.467], [0.391, 2.243, 14.078], [7.206, 5.324, 19.226], [2.157, 0.355, 15.05]]}, "run_times": ["melt and quench of 2 cells with the learned potential PET-MAD, 64 runs (163 atoms): 2,283 to 5,986 s each on 4 vCPUs (AMD EPYC, Intel Xeon).", "r²SCAN relaxation in VASP, 127 runs (163 atoms): 1,312 to 5,011 s each on 16 vCPUs (AMD EPYC, Intel Xeon).", "HSE06 single point in VASP, 4 runs (163 atoms): 970 to 1,998 s each on 16 vCPUs (AMD EPYC)."]}